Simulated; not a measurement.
{"formula": "KCo2Se2", "space_group": "I4/mmm", "property": "electric field gradients and quadrupole couplings", "method": {"name": "r²SCAN", "program": "dft", "known_error": "In our tests on 74 crystals, none a known magnet or with a U, 83 quadrupole couplings lay typically 10% from the measured ones, but small ones can be far off, and in four salts with nearly degenerate d orbitals Fe's Mössbauer splittings were mostly 1.6 to 3 times too large."}, "notes": ["The gradients are for atoms at rest. Vzz is the tensor's principal value of largest size. A coupling is the size of eQVzz/h, for the isotope's tabulated quadrupole moment Q (Stone, IAEA, INDC(NDS)-0833, 2021).", "The remaining notes are on the crystal's structure and ground state.", "r²SCAN's large moments can open a gap in a chalcogenide or pnictide of Fe, Co or Ni that is really a metal, as FeSe is, though a real gap may also be over twice as wide.", "r²SCAN can choose the wrong magnetic order, or give one to a crystal that really has none.", "r²SCAN puts the magnetic metals Cr, Fe and Co too low in energy beside many of their compounds, so this crystal's energy above the hull may be too high."], "caution": "Some of these results are doubtful; see the notes after them.", "structure": {"cell": {"a": 3.817, "c": 14.336}, "sites": [["K", "2a", 0, 0, 0], ["Co", "4d", 0, 0.5, 0.25], ["Se", "4e", 0, 0, 0.3561]], "relaxed_in": "r²SCAN", "starting_structure": "a calculated one from the Materials Project"}, "values": {"sites": {"K": {"Vzz_1e21_V_per_m2": -1.04, "asymmetry": 0.9, "isotope": "39K", "quadrupole_coupling_size_MHz": 1.51, "highest_NQR_line_MHz": 0.852}, "Co": {"Vzz_1e21_V_per_m2": 8.95, "asymmetry": 0.41, "Vzz_axis": "at 74° to its shortest bond (to Se)", "isotope": "59Co", "quadrupole_coupling_size_MHz": 90.9, "highest_NQR_line_MHz": 19.1}, "Se": {"Vzz_1e21_V_per_m2": -8.52, "asymmetry": 0.95}}}, "ground_state": {"method": "r²SCAN", "program": "dft", "energy_above_hull_meV_per_atom": 45, "magnetic_order": "antiferromagnetic", "kind_of_order_is_decided_in_this_method": false}, "notes_on_the_results": {"notes": ["By Löwdin's projections, Co's d orbitals hold 7.74 electrons, and dxy + dx²−y² − (dxz + dyz)/2 − dz² is +0.31, with z along the axis of Vzz. These counts move charge from anions to cations, so they compare only between sites with like neighbours, and to about 0.03 electron. A positive imbalance makes Vzz more positive, but uneven p orbitals, which aren't counted, often outweigh it.", "The gradients are those of the magnetic state, whose order, uneven filling of the orbitals or slight distortion can give a site a gradient or an asymmetry that the structure's symmetry forbids. Where it makes a site's atoms differ, the largest is given. Vzz runs from −8.52 to +4.68 at Se. An NQR line leaves out the hyperfine field of that order, which would split it.", "Where the asymmetry is near 1, Vzz's sign and axis say little.", "The remaining notes are on the crystal's structure and ground state.", "In its magnetic order, a distortion strains the crystal by up to 0.4% and shifts atoms by up to 0.09 Å, which is averaged out in the structure that is given."]}, "run_times": {"this_property": ["r²SCAN single point with electric field gradients (20 atoms, 288 k-points, spin-polarised): 53 s on 16 vCPUs (AMD EPYC).", "r²SCAN single point (20 atoms, 288 k-points, spin-polarised): 91 s on 16 vCPUs (AMD EPYC).", "Together these used 38 vCPU-minutes."]}}